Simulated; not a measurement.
{"formula": "Tl2CePuS4", "space_group": "P2/m", "property": "effective masses", "method": {"name": "r²SCAN+rVV10 without spin–orbit coupling or phonons, as the bare bands' conductivity masses, averaged over each edge's carriers at 300 K", "program": "The DFT code and BoltzTraP2 26.3.1"}, "notes": ["A carrier's mass is the harmonic mean over directions.", "The distance to the next band is the least at one k-point, among the states within 0.1 eV of the edge.", "The masses are averaged over magnetic domains.", "The moments are held in their order, which a real crystal may have lost at 300 K. Another order, even of nearly the same energy, can halve or double a heavy mass.", "Values are capped at 50 mₑ. A heavier mass is only rough, and the interpolation's noise can make it far too light.", "In reality an actinide's 5f bands are much changed by spin–orbit coupling and by correlation, which are left out, so the figures for any edge that is made of them are only a rough guide.", "The remaining notes are on the crystal's structure and ground state.", "r²SCAN leaves the 4f electron of trivalent Ce at the Fermi level, which can make an insulator a metal. A partly filled 4f shell has several states in r²SCAN, and a calculation can end in one that is up to 0.1 eV per atom above the lowest.", "A partly filled 5f shell has several states in r²SCAN, and a calculation can end in one that is up to 0.1 eV per atom above the lowest, with another gap and another ranking of the magnetic orders.", "r²SCAN puts the filled 5f levels of plutonium too high and the empty ones too low, so the real gap may be much wider than r²SCAN's.", "r²SCAN+rVV10 can choose the wrong magnetic order, or give one to a crystal that really has none."], "caution": "Some of these results are doubtful; see the notes after them.", "values": {"electron_mass_mₑ": 7.9, "electron_masses_by_direction_mₑ": {"at 2° from a": 4.0, "along b": 11, "at 2° from the normal to the ab plane": 26}, "electron_density_of_states_mass_mₑ": 6.7, "effective_density_of_conduction_states_at_300_K_per_cm3": 4.3e+20, "distance_to_the_next_conduction_band_of_its_spin_eV": 0.06, "hole_mass_mₑ": "over 50", "hole_masses_by_direction_mₑ": {"along b": "over 50", "at 6° from a": "over 50", "at 6° from the normal to the ab plane": "over 50"}, "hole_density_of_states_mass_mₑ": 27, "effective_density_of_valence_states_at_300_K_per_cm3": 3.6e+21, "distance_to_the_next_valence_band_of_its_spin_eV": 0.55}, "structure": {"cell": {"a": 7.179, "b": 4.163, "c": 7.753, "beta": 108.08}, "sites": [["Tl", "1a", 0, 0, 0], ["Tl", "1e", 0.5, 0.5, 0], ["Ce", "1f", 0, 0.5, 0.5], ["Pu", "1g", 0.5, 0, 0.5], ["S", "2m", 0.2398, 0, 0.7054], ["S", "2n", 0.2705, 0.5, 0.2972]], "relaxed_in": "r²SCAN+rVV10", "starting_structure": "a calculated one from the Alexandria database"}, "ground_state": {"method": "r²SCAN+rVV10", "program": "dft", "energy_above_hull_meV_per_atom": 1, "magnetic_order": "antiferromagnetic"}, "notes_on_the_results": {"notes": ["Holes: 740 mₑ along b, 920 at 6° from a and 2400 at 6° from the normal to the ab plane, with a harmonic mean of 1100. Their density-of-states mass, with all bands and valleys, is 27.4 mₑ. At the edge's own wavevector, the next band of its spin lies 0.55 eV lower. Among the states within 0.1 eV of the edge, that vertical distance is no smaller.", "HSE06 puts a band edge in another valley, so the masses may differ from these.", "The gap of these bands, 0.34 eV, is well under HSE06's, 2.48, so their edges may be other states than the real ones, or have other shapes.", "The conduction band may be cerium's 4f, which r²SCAN misplaces.", "The magnetic cell is twice as large as the crystal's primitive cell. That folds the bands, so the next band can be the same one, brought from another wavevector.", "The remaining notes are on the crystal's structure and ground state.", "The ground state's moments on plutonium are the spins alone, without the orbital moments that spin–orbit coupling brings. The real moments on plutonium, and their order, may be quite different, or they may vanish."], "on_the_method": {"known_error": "We have no test on magnets or on bands as narrow as its electrons' and holes', whose masses depend strongly on the functional, and whose real carriers often hop as small polarons."}}, "run_times": {"this_property": ["r²SCAN+rVV10 single point with band energies, 4 runs (16 atoms, 100 k-points, spin-polarised): from 12 min (bands at 295 k-points) to 25 min (bands at 76 k-points) on 16 vCPUs (Intel Xeon), summing to 65 min.", "BoltzTraP2, band interpolation and Boltzmann transport (16 atoms, 6 bands, 331 irreducible k-points): 3 s on 4 vCPUs (AMD EPYC).", "Together these used 17 vCPU-hours."]}}